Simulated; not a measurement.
{"formula": "ZrCrPt6", "space_group": "P4/mmm", "property": "plasma frequency and Fermi velocity", "method": {"name": "r²SCAN", "program": "The DFT code and BoltzTraP2 26.3.1", "known_error": "In our tests on 28 metals, its plasma frequencies missed the measured ones by 13% in the median and were mostly too high, most of all in the magnets Fe and FeSn, at 1.7 and 2.6 times the measured."}, "notes": ["BoltzTraP2 interpolated the bands from 3750 irreducible k-points. The sums over the Fermi surface are at 300 K, without spin–orbit coupling. The plasma frequency is Drude's, unscreened. All electrons are taken to have one mean free path λ, which isn't calculated. Correlations that make electrons heavier are left out.", "These are the figures of the magnetic order that is given, and can change much with that order.", "The remaining notes are on the crystal's structure and ground state.", "r²SCAN puts the magnetic metals Cr, Fe and Co too low in energy beside many of their compounds, so one that has been made can seem unstable, most of all where that element is among its competing phases.", "r²SCAN can give a metal moments that are too large, or that the real one lacks, and can choose the wrong order."], "caution": "The crystal's structure or ground state is in some doubt; see the notes after the results.", "values": {"plasma_frequency_eV": 3.37, "rms_fermi_velocity_1e5_m_per_s": 2.81, "resistivity_times_mean_free_path_1e-16_ohm_m2": 14.0, "lowest_plasma_frequency_eV": 2.23, "highest_plasma_frequency_eV": 3.81, "resistivity_times_mean_free_path_along_best_axis_1e-16_ohm_m2": 10.9, "resistivity_times_mean_free_path_along_worst_axis_1e-16_ohm_m2": 33.1}, "structure": {"cell": {"a": 3.965, "c": 7.939}, "sites": [["Zr", "1a", 0, 0, 0], ["Cr", "1b", 0, 0, 0.5], ["Pt", "1c", 0.5, 0.5, 0], ["Pt", "1d", 0.5, 0.5, 0.5], ["Pt", "4i", 0, 0.5, 0.2537]], "relaxed_in": "r²SCAN", "starting_structure": "a calculated one from the Alexandria database"}, "ground_state": {"method": "r²SCAN", "program": "dft", "energy_above_hull_meV_per_atom": 9, "magnetic_order": "antiferromagnetic", "kind_of_order_is_decided_in_this_method": false}, "notes_on_the_results": {"notes": ["The plasma frequency is 3.81 eV in the ab plane and 2.23 along c, with a root mean square of 3.37. On their own k-mesh, these sums have 0.86 states per eV and atom at the Fermi level.", "The resistivity times λ is 10.9 × 10⁻¹⁶ Ω m² in the ab plane and 33.1 along c, with a harmonic mean of 14.0.", "The remaining notes are on the crystal's structure and ground state.", "The magnetic order is undecided, since the lowest states are too close to rank with confidence."]}, "run_times": {"this_property": ["r²SCAN single point with band energies, 27 runs (16 atoms, 392 k-points, spin-polarised): from 29 s (bands at 44 k-points) to 1.8 min (bands at 320 k-points) on 16 vCPUs (AMD EPYC), summing to 34 min.", "BoltzTraP2, band interpolation and Boltzmann transport, 5 runs (16 atoms): from 5 s (30 bands, 44 irreducible k-points) to 25 s (30 bands, 1,356 irreducible k-points) on 4 vCPUs (AMD EPYC), summing to 52 s.", "BoltzTraP2, band interpolation and Boltzmann transport (16 atoms, 30 bands, 3,750 irreducible k-points): 85 s on 32 vCPUs (Intel Xeon).", "Together these used 9.9 vCPU-hours."]}}